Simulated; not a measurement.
{"formula": "CaRu2O6", "space_group": "Pnma", "property": "band gap and magnetic moments under pressure", "method": {"name": "r²SCAN, from cells of slightly less and more volume with the shape and atoms relaxed, at 0 K", "program": "dft", "known_error": "In our tests of r²SCAN on nine mostly stiff crystals without moments, the gap's dE/d ln V was on average 1.0 eV from the measured one and its dE/dP 7 meV per GPa, though a soft crystal's error per GPa can be many times that, and those tests say nothing of a magnet's slopes."}, "notes": ["The remaining notes are on the crystal's structure and ground state.", "r²SCAN can choose the wrong magnetic order, or give one to a crystal that really has none."], "caution": "Some of these results are doubtful; see the notes after them.", "structure": {"cell": {"a": 10.782, "b": 7.309, "c": 5.294}, "sites": [["Ca", "4c", 0.0456, 0.25, 0.0452], ["Ru", "8d", 0.1394, 0.501, 0.5589], ["O", "4c", 0.1446, 0.25, 0.4457], ["O", "4c", 0.3744, 0.25, 0.1733], ["O", "8d", 0.0231, 0.5418, 0.2742], ["O", "8d", 0.2177, 0.0627, 0.8676]], "relaxed_in": "r²SCAN", "starting_structure": "a guess, made by putting other elements into another crystal's structure, and relaxing or resizing it with learned potentials"}, "values": {"gap_slope_with_pressure_meV_per_GPa": -2.1, "gap_slope_with_log_volume_eV": 0.31, "least_direct_gap_slope_with_log_volume_eV": 0.31, "log_moment_slope_with_log_volume": 0.29, "hydrostatic_bulk_modulus_GPa": 151}, "ground_state": {"method": "r²SCAN", "program": "dft", "energy_above_hull_meV_per_atom": 0, "band_gap_eV": 0.41, "magnetic_order": "antiferromagnetic"}, "notes_on_the_results": {"notes": ["With 2% less and more volume (steps of 0.02 in ln V), and the shape and atoms relaxed, in the same magnetic order, the pressure changes by +3.16 and −2.87 GPa, which is a bulk modulus of 151 GPa. Each 1% of volume changes a by 0.32%, b by 0.30% and c by 0.39%.", "The r²SCAN gap changes by −7 meV when squeezed and by +6 meV when stretched, so dE/d ln V is 0.31 eV and dE/dP is −2.1 meV per GPa.", "The gap stays direct, so the least direct gap has nearly the same slope.", "The integral of the spin density's size, which is 0.44 μB per atom, changes by −0.61% when squeezed and by +0.55% when stretched, so d ln m/d ln V is 0.29.", "A slope of under 1 eV in the volume is within the method's error, so even its sign is unsure.", "The remaining notes are on the crystal's structure and ground state.", "Without a U, the gap in r²SCAN of a compound with moments on an open d shell can be several times too narrow.", "The ground state leaves out spin–orbit coupling, which is strong on Ru, and can change or remove the moments, and with them the order and any gap."]}, "run_times": {"this_property": ["r²SCAN relaxation in a fixed cell, 6 runs (36 atoms, 96 k-points, spin-polarised): from 91 s (1 step) to 4.0 min (6 steps) on 16 vCPUs, summing to 13 min.", "r²SCAN single point with band energies, 3 runs (36 atoms, 96 k-points, bands at 28 k-points, spin-polarised): 55 to 59 s each on 16 vCPUs (AMD EPYC), summing to 2.9 min.", "Together these used 4.2 vCPU-hours."]}}